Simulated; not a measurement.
{"formula": "Cs2AgGdBr6", "space_group": "Fm-3m", "property": "electric field gradients and quadrupole couplings", "method": {"name": "r²SCAN+rVV10", "program": "dft", "known_error": "In our tests on 74 crystals, none a known magnet or with a U, 83 quadrupole couplings lay typically 10% from the measured ones, but small ones can be far off, and in four salts with nearly degenerate d orbitals Fe's Mössbauer splittings were mostly 1.6 to 3 times too large."}, "notes": ["The gradients are for atoms at rest. Vzz is the tensor's principal value of largest size. A coupling is the size of eQVzz/h, for the isotope's tabulated quadrupole moment Q (Stone, IAEA, INDC(NDS)-0833, 2021).", "Spin–orbit coupling is left out, which can move the gradients at and beside Gd. In our tests it moved some heavy elements' by next to nothing, and Bi's in Bi₂Se₃ by over half.", "The gradients are those of the magnetic state, whose order, uneven filling of the orbitals or slight distortion can give a site a gradient or an asymmetry that the structure's symmetry forbids. Where it makes a site's atoms differ, the largest is given. An NQR line leaves out the hyperfine field of that order, which would split it.", "The remaining notes are on the crystal's structure and ground state.", "The gap of a halide in r²SCAN+rVV10 is typically 25 to 35% too narrow, by our tests.", "r²SCAN+rVV10 can choose the wrong magnetic order, or give one to a crystal that really has none."], "caution": "The crystal's structure or ground state is in some doubt; see the notes after the results.", "values": {"sites": {"Cs": {"Vzz_1e21_V_per_m2": 0.0}, "Ag": {"Vzz_1e21_V_per_m2": 0.0}, "Gd": {"Vzz_1e21_V_per_m2": 0.0}, "Br": {"Vzz_1e21_V_per_m2": 12.2, "asymmetry": 0.0, "Vzz_axis": "along ⟨100⟩ (along its bonds to Ag and Gd)", "isotope": "79Br", "quadrupole_coupling_size_MHz": 91.0, "highest_NQR_line_MHz": 45.5}}}, "structure": {"cell": {"a": 11.203}, "sites": [["Cs", "8c", 0.25, 0.25, 0.25], ["Ag", "4a", 0, 0, 0], ["Gd", "4b", 0.5, 0.5, 0.5], ["Br", "24e", 0.2505, 0, 0]], "relaxed_in": "r²SCAN+rVV10", "starting_structure": "a guess, made by putting other elements into another crystal's structure, and relaxing or resizing it with learned potentials"}, "ground_state": {"method": "r²SCAN+rVV10", "program": "dft", "energy_above_hull_meV_per_atom": 0, "magnetic_order": "ferromagnetic", "kind_of_order_is_decided_in_this_method": false}, "notes_on_the_results": {"notes": ["Among the atoms of Br, Vzz lies along 3 different directions.", "By Löwdin's projections, Br's p orbital along the axis of Vzz holds 1.75 electrons, and the two across it 1.85 each on average. These counts move charge from anions to cations, so they compare only between sites with like neighbours, and to about 0.03 electron. In our tests an imbalance of under 0.2 electron followed the gradient poorly.", "The remaining notes are on the crystal's structure and ground state.", "The magnetic order is undecided, since the lowest states are too close to rank with confidence. The spins lie 7.9 Å or more apart and hardly couple, so they would be paramagnetic at all but the lowest temperatures."]}, "run_times": {"this_property": ["r²SCAN+rVV10 single point with electric field gradients (10 atoms, 128 k-points, spin-polarised): 42 s on 4 vCPUs (AMD EPYC).", "r²SCAN+rVV10 single point (10 atoms, 128 k-points, spin-polarised): 48 s on 4 vCPUs (AMD EPYC).", "Together these used 6.0 vCPU-minutes."]}}